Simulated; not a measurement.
{"formula": "NaPbCrCl6", "space_group": "P-31c", "property": "magnetic ground state among collinear orders", "method": {"name": "r²SCAN+U+rVV10 (U = 1 eV on Cr)", "program": "dft", "known_error": "On oxides and halides with a U in our tests, it told rightly whether a magnet has a net moment or is an antiferromagnet in 158 of 184, missed measured ordered moments by 0.3 μB on average, and gave an order to 10 of 11 that really have none. Its competing phases and elements may have used any of our builds. Put on one zero, their energies agreed within 0.13 meV per atom in nine of ten, but about one magnetic run in fifty ended in another state."}, "notes": ["The moments are spins alone, and a site's is that within a sphere whose radius is about 0.4 of its atom's shortest bond.", "The values with spin–orbit coupling rest on a further run, with no atom moved and the spins started along c. All the others leave it out.", "In our tests on five chlorides and bromides, the gap in r²SCAN with a U was up to 1.5 eV too narrow."], "caution": "Some of these results are doubtful; see the notes after them.", "values": {"magnetic_order": "ferromagnetic", "kind_of_order_is_decided_in_this_method": false, "net_moment_μB_per_formula_unit": 3.0, "magnetisation_T": 0.15, "site_moments_μB": {"Cr": 2.74}, "with_spin_orbit": {"sizes_of_spin_moments_μB": {"Cr": 2.74}, "net_spin_moment_μB_per_formula_unit": 3.0}, "without_it_on_the_same_k_points": {"sizes_of_spin_moments_μB": {"Cr": 2.74}, "net_spin_moment_μB_per_formula_unit": 3.0}, "list_of_orders": [{"order": "spins opposed in 2/3 of the Cr–Cr pairs at 6.82 Å and 1/3 at 6.89 Å", "energy_meV_per_magnetic_atom": -0.1}, {"order": "parallel spins", "energy_meV_per_magnetic_atom": 0}, {"order": "spins opposed in 2/3 of the Cr–Cr pairs at 6.82 Å and half at 6.89 Å", "energy_meV_per_magnetic_atom": 0.1}, {"order": "spins opposed in 2/3 of the Cr–Cr pairs at 6.82 Å and 2/3 at 6.89 Å", "energy_meV_per_magnetic_atom": 0.4}]}, "structure": {"cell": {"a": 6.822, "c": 11.31}, "sites": [["Na", "2b", 0, 0, 0], ["Pb", "2c", "1/3", "2/3", 0.25], ["Cr", "2d", "2/3", "1/3", 0.25], ["Cl", "12i", 0.0572, 0.3808, 0.6274]], "relaxed_in": "r²SCAN+U+rVV10 (U = 1 eV on Cr)", "starting_structure": "a calculated one from the Alexandria database"}, "ground_state": {"method": "r²SCAN+U+rVV10", "program": "dft", "energy_above_hull_meV_per_atom": 49}, "notes_on_the_results": {"notes": ["By their coarse meshes of k-points, the list's energies can be several meV off.", "The lowest orders that were compared lie within 1 meV per magnetic atom of each other, so in this method the crystal would order only below about 10 K, if at all, unless other pairs of spins couple more strongly.", "The magnetic order is undecided, since the lowest states are too close to rank with confidence. One of them has opposed spins and no net moment, and the values are for another.", "No state is clearly lower than this one, of those found from seven collinear starts. The list's distances and energies, per Cr, are from rougher runs with fewer k-points, on the structure relaxed from parallel spins. With the full k-points, and relaxed only where that promised a gain, the best other state lies 0.1 meV per Cr lower. That is so slight that parallel spins are shown by convention. The gap depends on the order: in r²SCAN+U+rVV10 and on the same k-points, another state, with opposed spins and no net moment, has a gap that is 0.10 eV wider. The list leaves out further states, from +0.8 up."]}}